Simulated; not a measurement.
{"formula": "C19H15NO2", "space_group": "P-1", "property": "effective masses", "method": {"name": "r²SCAN+rVV10 without spin–orbit coupling or phonons, as the bare bands' conductivity masses, averaged over each edge's carriers at 300 K", "program": "The DFT code and BoltzTraP2 26.3.1"}, "notes": ["A carrier's mass is the harmonic mean over directions.", "The distance to the next band is the least at one k-point, among the states within 0.1 eV of the edge.", "A density-of-states mass gives the effective density of states at 300 K, and can lie under the conductivity mass where a band isn't parabolic.", "Coordinates of k are in the reciprocal axes of the conventional cell.", "The remaining notes are on the crystal's structure and ground state.", "In a crystal of molecules, the gap in r²SCAN+rVV10 was typically 35 to 45% narrower than by G₀W₀ in our tests."], "values": {"electron_mass_mₑ": 4.5, "electron_masses_by_direction_mₑ": {"at 8° from [1−11]": 3.1, "at 4° from [1−1−1]": 4.8, "at 5° from [110]": 7.1}, "electron_density_of_states_mass_mₑ": 3.4, "effective_density_of_conduction_states_at_300_K_per_cm3": 1.6e+20, "conduction_bottom_at": "zone-boundary point k = (0.5, 0, 0)", "distance_to_the_next_conduction_band_eV": 0.09, "hole_mass_mₑ": 9.7, "hole_masses_by_direction_mₑ": {"at 18° from c": 6.1, "at 7° from [1−10]": 9.1, "at 8° from [11−1]": 29}, "hole_density_of_states_mass_mₑ": 7.4, "effective_density_of_valence_states_at_300_K_per_cm3": 5e+20, "valence_top_at": "Γ", "distance_to_the_next_valence_band_eV": 0.01}, "structure": {"cell": {"a": 8.922, "b": 9.222, "c": 9.431, "alpha": 85.24, "beta": 80.4, "gamma": 63.84}, "sites": [["C", "2i", 0.0348, 0.3882, 0.2225], ["C", "2i", 0.0734, 0.9057, 0.6788], ["C", "2i", 0.0823, 0.456, 0.3241], ["C", "2i", 0.1404, 0.8336, 0.8139], ["C", "2i", 0.1619, 0.273, 0.1283], ["C", "2i", 0.1767, 0.9271, 0.9007], ["C", "2i", 0.1784, 0.672, 0.8556], ["C", "2i", 0.2513, 0.4069, 0.3333], ["C", "2i", 0.2542, 0.8628, 0.0213], ["C", "2i", 0.2541, 0.2791, 0.7347], ["C", "2i", 0.2595, 0.6078, 0.9757], ["C", "2i", 0.269, 0.4245, 0.7284], ["C", "2i", 0.2982, 0.7012, 0.0574], ["C", "2i", 0.3307, 0.2241, 0.139], ["C", "2i", 0.3772, 0.2902, 0.2415], ["C", "2i", 0.3899, 0.1389, 0.6803], ["C", "2i", 0.4224, 0.4251, 0.6663], ["C", "2i", 0.4417, 0.7163, 0.3862], ["C", "2i", 0.4566, 0.8607, 0.3795], ["H", "2i", -0.0133, 0.5463, 0.3968], ["H", "2i", 0.0006, 0.9001, 0.4345], ["H", "2i", 0.1281, 0.2222, 0.0463], ["H", "2i", 0.1423, 0.0522, 0.8706], ["H", "2i", 0.1355, 0.2771, 0.7813], ["H", "2i", 0.2795, 0.9374, 0.088], ["H", "2i", 0.2883, 0.4835, 1.0063], ["H", "2i", 0.2841, 0.4593, 0.4152], ["H", "2i", 0.3592, 0.6486, 0.1513], ["H", "2i", 0.3237, 0.7129, 0.4332], ["H", "2i", 0.3763, 0.0274, 0.6858], ["H", "2i", 0.3508, 0.972, 0.4194], ["H", "2i", 0.4268, 0.1353, 0.0643], ["H", "2i", 0.4346, 0.5374, 0.6595], ["H", "2i", 0.5092, 0.2525, 0.2487], ["O", "2i", 0.0356, 0.0611, 0.663], ["O", "2i", 0.0592, 0.8277, 0.586], ["N", "2i", 0.1353, 0.5695, 0.7839]], "relaxed_in": "r²SCAN+rVV10", "starting_structure": "a measured one from the Crystallography Open Database"}, "ground_state": {"method": "r²SCAN+rVV10", "program": "dft", "energy_above_hull_meV_per_atom": 185, "magnetic_order": "none"}, "notes_on_the_results": {"notes": ["The remaining notes are on the crystal's structure and ground state.", "Its volume ends 8% smaller than in the measured structure from which it began. The calculation leaves out thermal and zero-point expansion."], "on_the_method": {"known_error": "We have no test on crystals of molecules or on bands as narrow as its electrons' and holes', whose masses depend strongly on the functional, and whose real carriers often hop as small polarons."}}, "run_times": {"this_property": ["r²SCAN+rVV10 single point with band energies, 4 runs (74 atoms, 18 k-points): from 44 s (bands at 51 k-points) to 1.9 min (bands at 320 k-points) on 16 vCPUs (Intel Xeon), summing to 5.5 min.", "BoltzTraP2, band interpolation and Boltzmann transport (74 atoms, 4 bands, 308 irreducible k-points): 3 s on 4 vCPUs (AMD EPYC).", "Together these used 88 vCPU-minutes."]}}